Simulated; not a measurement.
{"formula": "ScMgHfFe", "space_group": "P4mm", "property": "plasma frequency and Fermi velocity", "method": {"name": "r²SCAN", "program": "The DFT code and BoltzTraP2 26.3.1", "known_error": "In our tests on 28 metals, its plasma frequencies missed the measured ones by 13% in the median and were mostly too high, most of all in the magnets Fe and FeSn, at 1.7 and 2.6 times the measured."}, "notes": ["BoltzTraP2 interpolated the bands from 594 irreducible k-points. The sums over the Fermi surface are at 300 K, without spin–orbit coupling. The plasma frequency is Drude's, unscreened. All electrons are taken to have one mean free path λ, which isn't calculated. Correlations that make electrons heavier are left out.", "These are the figures of the magnetic order that is given, and can change much with that order.", "The remaining notes are on the crystal's structure and ground state.", "r²SCAN puts the magnetic metals Cr, Fe and Co too low in energy beside many of their compounds, so one that has been made can seem unstable, most of all where that element is among its competing phases.", "r²SCAN can give a metal moments that are too large, or that the real one lacks, and can choose the wrong order."], "caution": "The crystal's structure or ground state is in some doubt; see the notes after the results.", "structure": {"cell": {"a": 3.229, "c": 7.484}, "sites": [["Sc", "1a", 0, 0, 0], ["Mg", "1b", 0.5, 0.5, 0.3039], ["Hf", "1a", 0, 0, 0.6014], ["Fe", "1b", 0.5, 0.5, 0.7823]], "relaxed_in": "r²SCAN", "starting_structure": "a calculated one from the Alexandria database"}, "values": {"plasma_frequency_eV": 3.13, "rms_fermi_velocity_1e5_m_per_s": 4.07, "resistivity_times_mean_free_path_1e-16_ohm_m2": 22.3, "lowest_plasma_frequency_eV": 2.44, "highest_plasma_frequency_eV": 3.43, "resistivity_times_mean_free_path_along_best_axis_1e-16_ohm_m2": 20.3, "resistivity_times_mean_free_path_along_worst_axis_1e-16_ohm_m2": 27.8, "spin_polarisation_of_current_percent": 79}, "ground_state": {"method": "r²SCAN", "program": "dft", "energy_above_hull_meV_per_atom": 87, "magnetic_order": "ferromagnetic", "kind_of_order_is_decided_in_this_method": false}, "notes_on_the_results": {"notes": ["The plasma frequency is 3.43 eV in the ab plane and 2.44 along c, with a root mean square of 3.13.", "The resistivity times λ is 20.3 × 10⁻¹⁶ Ω m² in the ab plane and 27.8 along c, with a harmonic mean of 22.3.", "The mean plasma frequency is 2.96 eV for the majority spin and 1.03 eV for the minority spin, which add in squares. In these sums the two spins have 0.35 and 0.09 states per eV and atom, with root-mean-square velocities of 4.32 and 2.92 × 10⁵ m/s. With one relaxation time, the current's spin polarisation is 79%, in favour of the majority spin.", "The remaining notes are on the crystal's structure and ground state.", "The magnetic order is undecided, since the lowest states are too close to rank with confidence."]}, "run_times": {"this_property": ["r²SCAN single point with band energies, 5 runs (4 atoms, 2,700 k-points, spin-polarised): from 27 s (bands at 320 k-points) to 45 s (bands at 594 k-points) on 16 vCPUs (Intel Xeon), summing to 2.9 min.", "BoltzTraP2, band interpolation and Boltzmann transport, 3 runs (4 atoms, 8 bands): from 6 s (105 irreducible k-points) to 10 s (594 irreducible k-points) on 4 vCPUs (AMD EPYC), summing to 25 s.", "Together these used 48 vCPU-minutes."]}}